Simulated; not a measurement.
{"fragment": "I", "formula": "I", "covered_by": "(Cp)*, 3 in the cell, or 1.9 a nm²", "abbreviations": {"Cp": "cyclopentadienyl, C5H5"}, "face": "NiSi(111)", "about": "Part of a network of reactions for the thermal atomic layer deposition of NiSi on itself. The slab was cut from the crystal at rev-vdW-DF2's lattice (a = 5.156, b = 3.364, c = 5.600 Å), and is 8.2 Å thick, with its lowest 57% of atoms held and Ni and Si outermost. In rev-vdW-DF2 it had the lowest surface energy, by only 1 to 3%, of 39 endings of 9 low-index faces that aren't polar, each in its smallest cell, at chemical potentials midway between those of the film's equilibria with its two neighbouring solids. In rev-vdW-DF2's tests of this slab with Cl, CO and an adatom, a finer k-mesh than the energies' moved an energy of adsorption by up to 0.01 eV (0.8%), a wider cell (where the site was the same) by 0.009 eV (0.7%), and more held layers by 0.03 eV (2.3%), where the percentages are of those energies' mean size.", "method": "Plane-wave PAW DFT in our DFT code. rev-vdW-DF2 made the structures and vibrations, from starts that learned potentials proposed, and r²SCAN+rVV10, optB88-vdW and RPBE are single points on those structures. optB88-vdW is close kin to rev-vdW-DF2, so their agreement shows little. RPBE has no dispersion, so it binds large fragments too weakly, to the slab and to each other. A star marks what is adsorbed. Energies are electronic, with no zero-point energy unless they say so. PET-MAD ran with D3 dispersion. The slab is Ni56Si64, with its lowest 68 atoms held, in a cell of 1.54 nm² by 25 Å, with a dipole correction. Its k-mesh is 2×2 shifted for structures and 3×3 shifted for energies, which are extrapolated from a Gaussian smearing of 0.2 eV. Each energy had a search for lower electronic states. rev-vdW-DF2's also tested for a magnet, and the other methods have spin only where it found one. In a bond or a structure the slab's atoms are marked (s) and the layer's (l), and z is from the slab's highest atom under the layer alone. Atoms count as bonded within 1.22 times the sum of their covalent radii plus 0.1 Å, and hollows of different stacking aren't told apart. Wavenumbers are with the slab held still, so by the reduced mass the stretch of a bond to one of its atoms is too low, by up to about half where that atom is much the lighter. The layer is held still too, so the stretch of a heavy atom's bond to one of its light atoms can be several times too low. The layer's copies are spectators, and whatever the equation names is added to them. Every structure has that same count, which stay whole on the slab but are arranged anew, and its energy is taken against the layer alone, as its own search arranged it, which needn't be the lowest way. What is added can squeeze the spectators into the rest of a small cell, which can cost more than on a wide face at this coverage. Only a metal atom that is added, bare or in a complex, may bond to spectators, and not if one of its ligands is their like. Any other bond to one counts as another species, and so as another step. Whether such a layer would form, or last at a process's temperature, isn't tested here.", "the_layer_alone_in_rev-vdW-DF2": {"copies_by_their_bonds": {"C to 1 Si (×3)": 3}}, "known_errors": ["Against 9 binding energies of H, O and small molecules on Ru, Rh and Ir, derived from measurements, the mean absolute error was 0.33 eV (29% of the mean size) in rev-vdW-DF2, 0.49 (43%) in r²SCAN+rVV10, 0.33 (29%) in optB88-vdW and 0.29 (25%) in RPBE. In rev-vdW-DF2, all of them were too strong. RPBE's error is mostly that of NH₃ and two alkanes, which it binds too weakly or not at all. In rev-vdW-DF2, 7 differences between them of over 0.2 eV (0.61 on average) were 25% off, and 100% had the right sign. So rev-vdW-DF2 missed our pass mark (0.2 eV and 25%, with differences under 50% off and 85% right in sign). Trends between faces are barely tested. No measured case had a halogen, a precursor or a large ligand, or was on Mo or a compound.", "That check is of clean faces. Among spectators only two values were checked, water's binding among O on Ru and CO's barrier to burning among O on Rh (with 0.44 of a layer, against the measured 0.5), and the mean absolute error was 0.18 eV (20% of the mean size) in rev-vdW-DF2, 0.33 (37%) in r²SCAN+rVV10, 0.18 (21%) in optB88-vdW and 0.27 (30%) in RPBE. These are too few for a pass.", "A lower arrangement may exist. A fragment that is no step's reactant has seldom had such a start.", "Of 161 random states and tops on covered faces, a search twice as long from another seed found one lower by over 0.1 eV for 29 (18%), by 1.12 eV at most, and only a higher one for 25. It found one for 1 of the 2 that had none.", "In 14 random cases with no spin in the narrower cells, VASP's r²SCAN+rVV10 gave the saddles' heights over their two ends within 0.008 eV of this program's on average (1.0% of their mean size), and 0.04 eV at worst."], "search": "The learned potential PET-MAD relaxed 120 starts, and then 64 changes to the lowest. Some were set aside, as it bonded to a spectator (6 starts). Another learned potential relaxed the lowest again. DFT relaxed 4 of the proposed structures.", "reaction": "I(g) → I*", "its_energy_eV": {"covered": {"rev-vdW-DF2": -2.96, "r²SCAN+rVV10": -3.08, "optB88-vdW": -2.97, "RPBE": -2.41, "range": "0.67 eV, 23% of their mean size (0.12 eV without RPBE)", "signs": "agree"}, "clean": {"rev-vdW-DF2": -2.8, "r²SCAN+rVV10": -2.91, "optB88-vdW": -2.8, "RPBE": -2.33}}, "rise_from_the_clean_face_eV": {"rev-vdW-DF2": -0.16, "r²SCAN+rVV10": -0.17, "optB88-vdW": -0.17, "RPBE": -0.08, "range": "0.09 eV, 62% of their mean size (0.01 eV without RPBE)", "signs": "agree"}, "in_rev-vdW-DF2": {"bonded": "I to 1 Si", "bonded_on_the_clean_face": "I to 1 Si", "bonds_to_the_slab_Å": {"I1–Si(s)": [2.56]}, "bader_charge_e": -0.49, "work_function_eV": {"the_layer_alone": 3.72, "with_it": 3.92}, "to_the_nearest_spectators_Å": ["I1–H(l) 3.26", "I1–H(l) 3.97", "I1–H(l) 4.89"], "structure_Å": "I1 0.00 0.00 2.46; Si(s) 0.45 -0.45 -0.02; H(l) 2.11 2.45 2.07; H(l) -0.98 3.85 2.44; H(l) 3.32 -3.58 2.07"}, "notes": ["Some of the clean face's values are from a cell of another width."], "run_times": ["a search for a fragment's layers with the learned potential PET-MAD (200 atoms): 3,803 s on 16 vCPUs (AMD EPYC).", "anneals by molecular dynamics, and relaxations with a learned potential, and not DFT (150 atoms): 98 s on one shared H100.", "relaxations with a learned potential, and not DFT, 2 runs (150 to 151 atoms): 2 s each on one shared H100.", "rev-vdW-DF2 relaxation of a slab in our DFT code, 8 runs (150 to 151 atoms): 101 to 849 s each on 16 vCPUs (AMD EPYC, Intel Xeon).", "rev-vdW-DF2 single point on a slab in our DFT code, with a search for lower electronic states, 4 runs (150 to 151 atoms): 44 to 1,806 s each on 16 vCPUs (AMD EPYC, Intel Xeon).", "a search for a fragment's poses with the learned potential PET-MAD (121 atoms): 129 s on 16 vCPUs (Intel Xeon).", "a search for a fragment's poses among spectators with the learned potential PET-MAD (151 atoms): 770 s on 16 vCPUs (AMD EPYC).", "r²SCAN+rVV10 single point on a slab in our DFT code, with a search for lower electronic states, 2 runs (150 to 151 atoms): 278 to 395 s each on 16 vCPUs (AMD EPYC).", "optB88-vdW single point on a slab in our DFT code, with a search for lower electronic states, 2 runs (150 to 151 atoms): 82 to 192 s each on 16 vCPUs (AMD EPYC, Intel Xeon).", "RPBE single point on a slab in our DFT code, with a search for lower electronic states, 2 runs (150 to 151 atoms): 271 to 289 s each on 16 vCPUs (AMD EPYC, Intel Xeon).", "rev-vdW-DF2 force constants of an adsorbate by finite differences in our DFT code (151 atoms): 380 s on 16 vCPUs (Intel Xeon)."]}